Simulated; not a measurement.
{"formula": "SrLaVO4", "space_group": "I4mm", "property": "Raman spectrum", "method": {"name": "harmonic modes at Γ, from force constants by displacements in r²SCAN+U", "program": "The DFT code, with our own scripts for the modes and their symmetries", "known_error": "In our tests on 11 magnets with a gap, ten of them with a U, half of 62 measured Raman lines were met within 1.2%, and nine in ten within 3.8%."}, "notes": ["Only a few kinds of bond are examined in naming a mode's motion, so it may also stretch others.", "The magnetic order has less symmetry than the atoms, and the modes are averaged over its domains, so any splitting that it causes is left out.", "Scattering by magnons is left out.", "Wavevectors q are in the reciprocal axes of the conventional cell.", "The remaining notes are on the crystal's structure and ground state.", "In our tests on oxides, the gap in r²SCAN with a U missed measured ones by 0.5 eV on average, and was about as often too wide as too narrow.", "r²SCAN+U can choose the wrong magnetic order, or give one to a crystal that really has none."], "caution": "Some of these results are doubtful; see the notes after them.", "structure": {"cell": {"a": 3.867, "c": 12.682}, "sites": [["Sr", "2a", 0, 0, 0], ["La", "2a", 0, 0, 0.2878], ["V", "2a", 0, 0, 0.6411], ["O", "2a", 0, 0, 0.47], ["O", "2a", 0, 0, 0.8088], ["O", "4b", 0, 0.5, 0.147]], "relaxed_in": "r²SCAN+U (U = 1 eV on V)", "starting_structure": "a calculated one from the Materials Project"}, "values": {"lines_allowed_by_symmetry": 12, "strongest_line_cm-1": null, "strongest_line_percent_of_area": null, "strongest_line_efficiency_1e-9_per_cm_per_sr": null, "total_efficiency_1e-9_per_cm_per_sr": null, "lines": [{"frequency_cm-1": 88, "symmetry": "E", "kinetic_energy_and_motion": "La 53%, Sr 33%"}, {"frequency_cm-1": 140, "symmetry": "E", "kinetic_energy_and_motion": "O 42%, Sr 41%, V 16%"}, {"frequency_cm-1": 211, "symmetry": "A1", "kinetic_energy_and_motion": "Sr 48%, V 30%, O 22%"}, {"frequency_cm-1": 228, "symmetry": "A1", "kinetic_energy_and_motion": "La 57%, Sr 26%"}, {"frequency_cm-1": 234, "symmetry": "E", "kinetic_energy_and_motion": "O 99%"}, {"frequency_cm-1": 236, "symmetry": "E", "kinetic_energy_and_motion": "O 84%"}, {"frequency_cm-1": 307, "symmetry": "B1", "kinetic_energy_and_motion": "O 100%"}, {"frequency_cm-1": 323, "symmetry": "E", "kinetic_energy_and_motion": "O 55%, V 45%"}, {"frequency_cm-1": 349, "symmetry": "A1", "kinetic_energy_and_motion": "O 57%, V 42%; stretches V–O"}, {"frequency_cm-1": 480, "symmetry": "A1", "kinetic_energy_and_motion": "O 98%"}, {"frequency_cm-1": 491, "symmetry": "A1", "kinetic_energy_and_motion": "O 97%; stretches V–O"}, {"frequency_cm-1": 632, "symmetry": "E", "kinetic_energy_and_motion": "O 90%; stretches V–O"}], "optical_modes_by_where_symmetry_allows_them": {"Raman": "B1", "Raman and infrared": "5A1 + 6E"}}, "ground_state": {"method": "r²SCAN+U", "program": "dft", "energy_above_hull_meV_per_atom": 0, "magnetic_order": "antiferromagnetic"}, "notes_on_the_results": {"notes": ["The lines' areas aren't calculated. The DFT code gives a magnet's only in a GGA, and in PBEsol without a U this one has no gap, or almost none.", "Its harmonic spectrum, by frozen waves, has a mode of 67i cm⁻¹ at q = (1/2, 1/2, 0), so the crystal may distort at 0 K, and all of this is for the undistorted structure."]}, "run_times": {"this_property": ["r²SCAN+U finite-difference Γ-point phonons with their ground state (14 atoms, 200 k-points, spin-polarised): 28 min on 16 vCPUs (Intel Xeon).", "PBEsol single point (14 atoms, 75 k-points, spin-polarised): 15 s on 4 vCPUs (Intel Xeon).", "Together these used 7.5 vCPU-hours."]}}